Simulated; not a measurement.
{"formula": "Sc2Fe2Ga2C", "space_group": "C2/m", "property": "plasma frequency and Fermi velocity", "method": {"name": "r²SCAN", "program": "The DFT code and BoltzTraP2 26.3.1", "known_error": "In our tests on 28 metals, its plasma frequencies missed the measured ones by 13% in the median and were mostly too high, most of all in the magnets Fe and FeSn, at 1.7 and 2.6 times the measured."}, "notes": ["BoltzTraP2 interpolated the bands from 738 irreducible k-points. The sums over the Fermi surface are at 300 K, without spin–orbit coupling. The plasma frequency is Drude's, unscreened. All electrons are taken to have one mean free path λ, which isn't calculated. Correlations that make electrons heavier are left out.", "These are the figures of the magnetic order that is given, and can change much with that order.", "The remaining notes are on the crystal's structure and ground state.", "r²SCAN puts the magnetic metals Cr, Fe and Co too low in energy beside many of their compounds, so one that has been made can seem unstable, most of all where that element is among its competing phases.", "r²SCAN can give a metal moments that are too large, or that the real one lacks, and can choose the wrong order."], "structure": {"cell": {"a": 10.618, "b": 3.371, "c": 7.031, "beta": 123.85}, "sites": [["Sc", "4i", 0.4383, 0, 0.7357], ["Fe", "4i", 0.1952, 0, 0.065], ["Ga", "4i", 0.139, 0, 0.6553], ["C", "2a", 0, 0, 0]], "relaxed_in": "r²SCAN", "starting_structure": "a calculated one from the Alexandria database"}, "values": {"plasma_frequency_eV": 2.47, "rms_fermi_velocity_1e5_m_per_s": 2.95, "resistivity_times_mean_free_path_1e-16_ohm_m2": 25.5, "lowest_plasma_frequency_eV": 1.48, "highest_plasma_frequency_eV": 3.55, "resistivity_times_mean_free_path_along_best_axis_1e-16_ohm_m2": 13.8, "resistivity_times_mean_free_path_along_worst_axis_1e-16_ohm_m2": 58.0}, "ground_state": {"method": "r²SCAN", "program": "dft", "energy_above_hull_meV_per_atom": 8, "magnetic_order": "antiferromagnetic"}, "notes_on_the_results": {"notes": ["The plasma frequency is 3.55 eV along b, 1.87 at 6° from c and 1.48 at 6° from the normal to the bc plane, with a root mean square of 2.47. On their own k-mesh, these sums have 0.40 states per eV and atom at the Fermi level.", "The resistivity times λ is 13.8 × 10⁻¹⁶ Ω m² along b, 35.7 at 5° from c and 58.0 at 5° from the normal to the bc plane, with a harmonic mean of 25.5."]}, "run_times": {"this_property": ["r²SCAN single point with band energies, 6 runs (14 atoms, 400 k-points, spin-polarised): from 26 s (bands at 105 k-points) to 57 s (bands at 320 k-points) on 16 vCPUs (AMD EPYC), summing to 4.4 min.", "BoltzTraP2, band interpolation and Boltzmann transport, 3 runs (14 atoms, 14 bands): from 3 s (105 irreducible k-points) to 7 s (738 irreducible k-points) on 4 vCPUs (Intel Xeon), summing to 13 s.", "Together these used 72 vCPU-minutes."]}}